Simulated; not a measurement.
{"formula": "SrPt2As2", "space_group": "P2_1/c", "property": "plasma frequency and Fermi velocity", "method": {"name": "r²SCAN", "program": "The DFT code and BoltzTraP2 26.3.1", "known_error": "In our tests on 28 metals, its plasma frequencies missed the measured ones by 13% in the median and were mostly too high, most of all in the magnets Fe and FeSn, at 1.7 and 2.6 times the measured."}, "notes": ["BoltzTraP2 interpolated the bands from 2842 irreducible k-points. The sums over the Fermi surface are at 300 K, without spin–orbit coupling. The plasma frequency is Drude's, unscreened. All electrons are taken to have one mean free path λ, which isn't calculated. Correlations that make electrons heavier are left out."], "values": {"plasma_frequency_eV": 2.94, "rms_fermi_velocity_1e5_m_per_s": 3.44, "resistivity_times_mean_free_path_1e-16_ohm_m2": 22.1, "lowest_plasma_frequency_eV": 2.05, "highest_plasma_frequency_eV": 3.8, "resistivity_times_mean_free_path_along_best_axis_1e-16_ohm_m2": 13.9, "resistivity_times_mean_free_path_along_worst_axis_1e-16_ohm_m2": 40.4}, "structure": {"cell": {"a": 9.931, "b": 4.529, "c": 8.904, "beta": 90.67}, "sites": [["Sr", "4e", 0.2468, 0.2378, 0.1269], ["Pt", "4e", 0.1186, 0.7469, 0.374], ["Pt", "4e", 0.4982, 0.6673, 0.1423], ["As", "4e", -0.0013, 0.7446, 0.1232], ["As", "4e", 0.3718, 0.7009, 0.3868]], "relaxed_in": "r²SCAN", "starting_structure": "a calculated one from the Materials Project"}, "ground_state": {"method": "r²SCAN", "program": "dft", "energy_above_hull_meV_per_atom": 65, "magnetic_order": "none"}, "notes_on_the_results": {"notes": ["The plasma frequency is 3.80 eV along b, 2.70 at 7° from c and 2.05 at 7° from the normal to the bc plane, with a root mean square of 2.94. On their own k-mesh, these sums have 0.56 states per eV and atom at the Fermi level.", "The resistivity times λ is 13.9 × 10⁻¹⁶ Ω m² along b, 25.4 at 4° from c and 40.4 at 4° from the normal to the bc plane, with a harmonic mean of 22.1."]}, "run_times": {"this_property": ["r²SCAN single point with band energies, 13 runs (20 atoms, 108 k-points): from 26 s (bands at 59 k-points) to 1.9 min (bands at 711 k-points) on 16 vCPUs (AMD EPYC), summing to 16 min.", "BoltzTraP2, band interpolation and Boltzmann transport, 5 runs (20 atoms): from 4 s (9 bands, 59 irreducible k-points) to 50 s (10 bands, 2,842 irreducible k-points) on 4 vCPUs (Intel Xeon), summing to 73 s.", "Together these used 4.3 vCPU-hours."]}}